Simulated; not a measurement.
{"formula": "Fr2NpO3", "space_group": "Cmc2_1", "property": "band gap", "method": {"name": "HSE06, without phonons or spin–orbit coupling", "program": "dft", "known_error": "We have no test on such magnets, and in our tests on four magnetic dioxides of actinides HSE06 missed the measured gap by 0.3 eV on average."}, "notes": ["Whether the gap is direct is judged in the zone of the magnetic cell, which is twice as large as the crystal's primitive cell and folds its bands.", "Spin–orbit coupling, which is left out, splits a partly filled f shell, and may change this gap markedly.", "The remaining notes are on the crystal's structure and ground state.", "Nearly all the compounds of Fr from which the hull is built are copies of like elements' compounds, so a missing competing phase is likelier than usual.", "A partly filled 5f shell has several states in r²SCAN, and a calculation can end in one that is up to 0.1 eV per atom above the lowest, with another gap and another ranking of the magnetic orders.", "The ground state's moments on neptunium are the spins alone, without the orbital moments that spin–orbit coupling brings. The real moments on neptunium, and their order, may be quite different, or they may vanish.", "r²SCAN puts the filled 5f levels of neptunium too high and the empty ones too low, so the real gap may be much wider than r²SCAN's, as it was by 1.5 to 2 eV in our tests of three dioxides.", "r²SCAN+rVV10 can choose the wrong magnetic order, or give one to a crystal that really has none."], "caution": "The crystal's structure or ground state is in some doubt; see the notes after the results.", "values": {"band_gap_eV": 2.5, "gap_type": "direct", "least_direct_gap_eV": 2.5, "band_gap_with_spin_orbit_eV": null}, "structure": {"cell": {"a": 11.718, "b": 7.734, "c": 6.463}, "sites": [["Fr", "8b", 0.1646, 0.1423, 0], ["Np", "4a", 0, 0.4145, 0.4768], ["O", "4a", 0, 0.1543, 0.4331], ["O", "8b", 0.1176, 0.4901, 0.7331]], "relaxed_in": "r²SCAN+rVV10", "starting_structure": "a guess, made by putting other elements into another crystal's structure, with its cell estimated from like compounds, by learned potentials and a fit to DFT's volumes"}, "ground_state": {"method": "r²SCAN+rVV10", "program": "dft", "energy_above_hull_meV_per_atom": 13, "band_gap_eV": 0.81, "band_gap_with_spin_orbit_eV": 0.78, "magnetic_order": "antiferromagnetic", "kind_of_order_is_decided_in_this_method": false}, "notes_on_the_results": {"notes": ["HSE06 with spin–orbit coupling isn't set up here for magnets. The change that the coupling makes in r²SCAN+rVV10 would leave a gap of 2.47 eV, but what it does to this partly filled shell there needn't hold in HSE06.", "The remaining notes are on the crystal's structure and ground state.", "The magnetic order is undecided, since the lowest states are too close to rank with confidence.", "In its magnetic order, a distortion strains the crystal by up to 0.7% and shifts atoms by up to 0.06 Å, which is averaged out in the structure that is given."]}, "run_times": {"this_property": ["HSE06 single point with band energies, 2 runs (24 atoms, 8 k-points, bands at 2 k-points, spin-polarised): 14 to 15 min each on 32 vCPUs (Intel Xeon).", "PBEsol+U single point, 2 runs (24 atoms, 9 k-points, spin-polarised): 56 s to 5.1 min each on 4 vCPUs (Intel Xeon).", "PBEsol+U search for the lowest filling of the orbitals (24 atoms, 9 k-points, spin-polarised, light settings): 13 min on 4 vCPUs (Intel Xeon).", "Together these used 17 vCPU-hours."]}}